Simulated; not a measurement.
{"formula": "VSi2", "space_group": "I4/mmm", "property": "orbital make-up of the electronic states", "method": {"name": "r²SCAN, with Löwdin's projections of the states", "program": "our DFT code", "known_error": "In our tests on 61 crystals, our DFT code and VASP agreed within 0.05 eV on a centre and 1 point on a share nine times in ten, but another choice of orbitals often changes a share by 10 to 60% of itself, and typically moves a centre by 0.1 eV, or by 0.3 for an early metal's d and 0.7 for a metal's p."}, "notes": ["Our DFT code projects the states on free atoms' orbitals, made orthogonal by Löwdin's method, and our own script averages over energy, so counts and shares are approximate.", "A shell's centre is the mean energy of the middle 80% of its filled states, over all its element's atoms, and its marks are the means around their 10% and 90% points. Its count includes its share of the bonds, so a formally empty shell has one too.", "Energies are from the Fermi level, and states are counted down to −17 eV. A shell may have gaps between its marks, so its centre is a mean and needn't be a level. Weight in a distant band can pull a mark far out, and the centre too.", "Densities of states are of both spins, and are converged to about 5%, except beside narrow peaks and in dips. Those at the Fermi level are averaged over about 0.1 eV, so beside a steep edge they take in its tail.", "The rest of the states lies in shells that aren't named, such as most elements' outer s, or in no orbital, as between the atoms. Most metals' empty p shells aren't projected on, so their neighbours' counts and shares take in part of that weight."], "caution": "The crystal's structure or ground state is in some doubt; see the notes after the results.", "structure": {"cell": {"a": 3.118, "c": 7.745}, "sites": [["V", "2a", 0, 0, 0], ["Si", "4e", 0, 0, 0.3354]], "relaxed_in": "r²SCAN", "starting_structure": "a calculated one from the Alexandria database"}, "values": {"filled_shells": {"V 3d": {"electrons_per_atom": 4.2, "centre_eV": -1.66, "lower_mark_eV": -5.6, "upper_mark_eV": -0.4}, "Si 3p": {"electrons_per_atom": 2.8, "centre_eV": -4.24, "lower_mark_eV": -9.6, "upper_mark_eV": -1.0}}, "states_at_the_fermi_level_per_eV_per_atom": 0.38, "mean_states_per_eV_per_atom_in_ranges_from_the_fermi_level": {"−1.5 to 0 eV": 0.88, "−0.3 to 0 eV": 0.41, "0 to 0.3 eV": 0.36, "0 to 1.5 eV": 0.25}, "shares_at_the_fermi_level_percent": {"V 3d": 74, "Si 3p": 19, "the rest": 6}, "states_at_the_fermi_level_per_eV_per_atom_of_its_element": {"V 3d": 0.84, "Si 3p": 0.11}}, "ground_state": {"method": "r²SCAN", "program": "our DFT code", "energy_above_hull_meV_per_atom": 74, "magnetic_order": "none"}, "notes_on_the_results": {"notes": ["Within 1.5 eV of the Fermi level the density of states, per eV and atom and averaged over about 0.1 eV, is highest (1.40) at −1.10 eV. It stays above half of that from −1.78 to −0.68 eV, which reaches beyond those 1.5 eV. Within 1.5 eV of the Fermi level it is lowest (0.094) at +1.05 eV.", "The remaining notes are on the crystal's structure and ground state.", "The crystal lies 74 meV per atom above another structure of this formula, a measured one (COD 1532198) in space group P6_222."]}, "run_times": {"this_property": ["Our DFT code, r²SCAN single point with density of states (3 atoms, 12×12×12 k-mesh, 23×23×23 k-mesh for the density of states): 16 s on 4 vCPUs (AMD EPYC)."]}}